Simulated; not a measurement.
{"formula": "In2Ti2O7", "space_group": "C2/m", "property": "point defect", "of": {"defect": "Co on In's site"}, "method": {"name": "r²SCAN supercell at one k-point, searched from several starting structures in PBEsol, relaxed in VASP, given its energies by single points in our DFT code, corrected for its size, and set against HSE06's band edges", "program": "VASP 6.6.1 for the supercells' structures, with our DFT code for their energies, our DFT code for the band edges and the permittivity, and pydefect 0.10.1 for the correction", "known_error": "Twenty-nine levels of Ti to Cu, nearly all in tetrahedral semiconductors, were 0.2 eV from measured ones on average, but both in gaps of over 3.5 eV were 0.8 too high; formation energies were 0.5 eV off for Schottky and Frenkel pairs, nearly all in halides, and a like calculation of neutral oxygen vacancies was 0.8 eV off. All those tests but the oxygen vacancies' had VASP's energies for the supercells, and not our DFT code's. The cells weren't relaxed again in our DFT code, which would usually change the energies only slightly. A capture's relaxation and emission peak are more sensitive to that."}, "notes": ["Charges from +4 to −2 were calculated, in a supercell of 66 atoms whose images lie 10.4 Å apart. There, at one mean-value k-point, away from Γ, VASP relaxed 39 defect structures with PBEsol, and then, with r²SCAN, the best at each charge that the defect held. A relaxation stops, often at its first step in the second functional, once it is predicted to gain under 4 meV more in the first or 8 meV in the second, and that gain is counted. One that runs out of steps may have up to 50 meV left. The size correction (after Kumagai and Oba) uses a static permittivity of 10.6 to 18.1 by axis.", "The remaining notes are on the crystal's structure and ground state.", "In a wide-gap oxide of Ti, V, Nb, Ta, Mo or W, the gap in r²SCAN is typically 0 to 15% below the measured edge of absorption, by our tests."], "caution": "Some of these results are doubtful; see the notes after them.", "values": {"host_band_gap_eV": 4.86, "stable_charges": [2, 1, 0, -1], "further_charges_may_be_stable": true, "transition_levels": [{"charges": "+2/+1", "above_valence_band_eV": 1.01, "below_conduction_band_eV": 3.86}, {"charges": "+1/0", "above_valence_band_eV": 1.29, "below_conduction_band_eV": 3.58}, {"charges": "0/-1", "above_valence_band_eV": 2.6, "below_conduction_band_eV": 2.26}], "formation_energy_with_fermi_level_at_valence_band_top_eV": {"+2": -0.97, "+1": 0.03, "0": 1.32, "-1": 3.92, "-2": 9.16}, "formation_energy_with_fermi_level_in_mid_gap_eV": 1.32, "growth_for_these_energies": {"favours_the_defect": "most", "chemical_potentials_from_elements_at_0_K_eV": {"Co": -1.72, "In": -2.98}, "in_equilibrium_with": ["the phases into which the crystal would decompose, in its place", "O₂ gas at 1000 K and 1 bar", "solid In₂O₃ from the Materials Project", "solid Co₃O₄ from the Materials Project"]}, "unpaired_electrons": {"+2": 2, "+1": null, "0": 4, "-1": 3}, "capture_of_a_carrier": {"charge_before": -1, "captures": "hole", "zero_phonon_line_eV": 2.6, "relaxation_energy_eV": null, "mean_phonon_energy_meV": null, "huang_rhys_factor": null, "classical_barrier_to_nonradiative_capture_eV": null, "emission_peak_if_radiative_eV": null, "emission_width_at_300_K_eV": null}}, "structure": {"cell": {"a": 6.493, "b": 9.064, "c": 5.208, "beta": 100.72}, "sites": [["In", "4g", 0, 0.3117, 0], ["Ti", "4i", 0.2501, 0, 0.3994], ["O", "2c", 0, 0, 0.5], ["O", "4i", 0.429, 0, 0.7271], ["O", "8j", 0.2322, 0.1699, 0.2062]], "relaxed_in": "r²SCAN", "starting_structure": "a calculated one, made by putting other elements into a structure from the Materials Project or the Crystallography Open Database and relaxing it with the learned potential PET-OMat"}, "ground_state": {"method": "r²SCAN", "program": "our DFT code", "energy_above_hull_meV_per_atom": 33, "magnetic_order": "none"}, "notes_on_the_results": {"notes": ["Aligned by the mean electrostatic potential, HSE06's valence-band top lies 0.67 eV below r²SCAN's, and its conduction-band bottom 0.39 eV above r²SCAN's, whose gap is 3.80 eV with the supercell's settings. Unless it is said below, a deep level stays put while those edges move, so its depth changes by that edge's shift.", "The formation energies and levels are from single points in our DFT code with r²SCAN, at the same k-point, on the structures that VASP relaxed: the perfect cell's and the defect's at charges of +4, +3, +2, +1, 0, −1 and −2. The elements' energies are our DFT code's too, as the chemical potentials are. The structures, the spins, the orbitals that decide which states count and the relaxation that follows a capture are VASP's. So are r²SCAN's own gap and band edges above, and the energy by which the perfect crystal traps a carrier, which therefore compares only roughly with the energies here.", "At a charge of 0, with four unpaired electrons and 78% of the atoms' spin on one Co, it has 6 O at 1.94 to 2.16 Å, where In had 6 O at 2.12 to 2.21 Å. At a charge of −1, with three unpaired electrons and 91% of the atoms' spin on one Co, it has 6 O at 2.04 to 2.22 Å, where In had 6 O at 2.12 to 2.21 Å. At a charge of +1, with five unpaired electrons and 66% of the atoms' spin on one Co, it has 6 O at 1.83 to 2.16 Å, where In had 6 O at 2.12 to 2.21 Å. At a charge of +2, with two unpaired electrons and 62% of the atoms' spin on one Co, it has 6 O at 1.70 to 2.01 Å, where In had 6 O at 2.12 to 2.21 Å, and one O atom has moved 0.7 Å towards the defect's site. At a charge of +3, with three unpaired electrons and 67% of the atoms' spin on one Co and one O, it has 6 O at 1.72 to 1.96 Å, where In had 6 O at 2.12 to 2.21 Å.", "These energies put the crystal 33 meV per atom above its competing phases of other formulas, so it is taken as level with them, which narrows the chemical potentials' range or fixes them.", "At a charge of −1 the defect can capture a hole from the valence-band top, which frees 2.60 eV. The energy that the atoms then give to phonons is too sensitive to the small forces that were left on the initial structure, so it isn't given, and nor is what follows from it. Any error in HSE06's gap passes into these energies. Transitions within Co's own d or f shells weren't calculated. The hole is taken from its band's edge, though by this method it first traps itself in this crystal, by 0.47 eV, which would lower the zero-phonon line by as much.", "Where Co has a partly filled d or f shell, its levels are less sure, since r²SCAN misplaces such a shell. The spin isn't settled, since with one unpaired electron the charge of +1 lies only about 0.01 eV higher than with five. At a charge of +4 a state with two unpaired electrons lay lowest in PBEsol, but had some of its charge in a band. So the one that was kept, with no unpaired electrons, may be an excited state, and that charge more stable than it seems.", "At a charge of +3, but for the move of the valence-band top to HSE06's, holes are bound hardly more deeply than in the perfect crystal, if at all, and may lie on the host. So that charge isn't counted. Whether a charge more positive than +2 is stable isn't known, since that turns on an energy that this method can't give.", "These numbers aren't settled, and are only for information. With the Fermi level at the valence-band top, the formation energy came out at −0.55 eV at a charge of +4 and −1.44 eV at +3. Counted from the valence-band top, the runs put the level (+3/+2) at 0.46 eV.", "O₂ is taken as no richer than at 1000 K and 1 bar, and all else is at 0 K. With the Fermi level less than 0.49 eV above the valence-band top, or less than 0.94 eV below the conduction-band bottom, its energy is below zero, so it would form until it had pushed the Fermi level back.", "At a charge of −2, where it isn't stable, the last carriers may be the band's own, which only so small a cell holds near the defect. An electron that might trap itself beside it wasn't sought. Only the nearest neighbours are listed, so longer bonds may be left out. In such a compound of Ti, HSE06's gap may be too wide as well as too narrow, and the levels' depths err with it. The edges' error also passes into the formation energies of charged states, and of those with a shallow or localised carrier."]}, "run_times": {"this_property": ["Our DFT code, r²SCAN single point (11 atoms, 64 k-points): 7 s on 4 vCPUs (AMD EPYC).", "Our DFT code, HSE06 single point with band energies (11 atoms, 36 k-points, bands at 5 k-points): 35 s on 16 vCPUs (AMD EPYC).", "Our DFT code, r²SCAN single point with band energies (11 atoms, 144 k-points, bands at 4 k-points): 9 s on 4 vCPUs (AMD EPYC).", "Our DFT code, r²SCAN DFPT Γ-point phonons, permittivity and Born charges with their ground state (11 atoms, 64 k-points, further k-points of its own for the field's response): 20 s on 16 vCPUs (AMD EPYC).", "pydefect, finite-size charge corrections, 45 runs: 1 to 4 s each on 4 vCPUs (AMD EPYC), summing to 1.7 min.", "Our DFT code, r²SCAN single point, 8 runs (66 atoms, 1 k-point): from 41 s to 2.9 min (spin-polarised) on 4 vCPUs (Intel Xeon), summing to 14 min.", "Its runs, timed or not, include those on the perfect crystal, and any on an element, but not those behind its hull of competing phases."]}}